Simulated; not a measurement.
{"formula": "ZnGeF6", "space_group": "Fm-3m", "property": "spin–orbit splittings at the band edges", "method": {"name": "r²SCAN with spin–orbit coupling", "program": "dft", "known_error": "In our tests on 11 semiconductors with no atom heavier than tellurium, r²SCAN's split-off energies were typically 5% under the measured ones (in Carrier and Wei, arXiv:cond-mat/0403409), while its gaps are usually too narrow, and its spin splittings have had only one test against measurement (Sakano et al., arXiv:1205.3005)."}, "notes": ["The bands, and so the gap, were made self-consistent with spin–orbit coupling, with no atom moved.", "The crystal has an inversion, which with time reversal keeps every level twofold, so no band's spins are split.", "The remaining notes are on the crystal's structure and ground state.", "The gap of a halide in r²SCAN is typically 25 to 35% too narrow, by our tests."], "caution": "The crystal's structure or ground state is in some doubt; see the notes after the results.", "structure": {"cell": {"a": 7.608}, "sites": [["Zn", "4a", 0, 0, 0], ["Ge", "4b", 0.5, 0.5, 0.5], ["F", "24e", 0.2639, 0, 0]], "relaxed_in": "r²SCAN", "starting_structure": "a calculated one from the Open Quantum Materials Database"}, "values": {"r²SCAN_gap_without_the_coupling_eV": 5.18, "r²SCAN_gap_with_the_coupling_eV": 5.17, "valence_top_at": "Γ", "conduction_bottom_at": "Γ", "valence_spin_splitting_meV": 0, "valence_spin_splitting_coefficient_α_eV_Å": 0, "conduction_spin_splitting_meV": 0, "conduction_spin_splitting_coefficient_α_eV_Å": 0}, "ground_state": {"method": "r²SCAN", "program": "dft", "energy_above_hull_meV_per_atom": 28, "magnetic_order": "none"}, "notes_on_the_results": {"notes": ["Without the coupling, neither edge is a threefold level that lies clear of the other bands, so no split-off energy is given.", "The remaining notes are on the crystal's structure and ground state.", "The crystal lies 28 meV per atom above another structure of this formula, one built by analogy with a form of ZnSnF₆, in space group R-3."]}, "run_times": {"this_property": ["r²SCAN+SOC single point with band energies (8 atoms, 5×5×5 k-mesh, with a search for the band edges over many further k-points): 6 s on 16 vCPUs (AMD EPYC)."]}}